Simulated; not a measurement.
{"formula": "UReC2", "space_group": "Pnma", "property": "magnetic ground state among collinear orders", "method": {"name": "r²SCAN", "program": "dft", "known_error": "On compounds of Ce, Yb and the actinides in our tests, it told rightly whether a magnet has a net moment or is an antiferromagnet in 29 of 41, and gave moments to 30 of 43 that have no magnetic order."}, "notes": ["The moments are spins alone, and a site's is that within a sphere whose radius is about 0.4 of its atom's shortest bond.", "A label such as C1 counts that element's sites, in the structure's order.", "The values with spin–orbit coupling rest on a further run, with no atom moved and the spins started along c. All the others leave it out.", "The polarisation is averaged over about 0.1 eV.", "A partly filled 5f shell has several states in r²SCAN, and a calculation can end in one that is up to 0.1 eV per atom above the lowest, with another gap and another ranking of the magnetic orders. In our tests, r²SCAN's volumes for metals with moments on uranium ran from 4% too small to 7% too large. In our tests against measurement, r²SCAN bound uranium's carbides too weakly, by 0.05 to 0.3 eV per atom, and most where they have least carbon.", "The moments on uranium are the spins alone, without the orbital moment, which opposes the spin and is usually as large or larger. The real moments on uranium, and their order, may be quite different, and in many such metals they vanish.", "DFT can miss strong correlation in the 5f bands of uranium, so the real states at the Fermi level may be quite different.", "r²SCAN can give a metal moments that are too large, or that the real one lacks, and can choose the wrong order."], "caution": "Some of these results are doubtful; see the notes after them.", "structure": {"cell": {"a": 5.629, "b": 3.189, "c": 10.992}, "sites": [["U", "4c", 0.0812, 0.25, 0.1411], ["Re", "4c", 0.4244, 0.25, 0.8957], ["C", "4c", 0.164, 0.25, 0.7571], ["C", "4c", 0.2411, 0.25, 0.4922]], "relaxed_in": "r²SCAN", "starting_structure": "a calculated one from the Materials Project"}, "values": {"magnetic_order": "ferromagnetic", "kind_of_order_is_decided_in_this_method": true, "net_moment_μB_per_formula_unit": 1.13, "magnetisation_T": 0.27, "site_moments_μB": {"U": 0.94, "C1": -0.07}, "spin_polarisation_at_fermi_level_percent": 70, "with_spin_orbit": {"sizes_of_spin_moments_μB": {"U": 0.79}, "net_spin_moment_μB_per_formula_unit": 0.97}, "without_it_on_the_same_k_points": {"sizes_of_spin_moments_μB": {"U": 0.94}, "net_spin_moment_μB_per_formula_unit": 1.12}, "list_of_orders": [{"order": "parallel spins", "energy_meV_per_magnetic_atom": 0}, {"order": "spins opposed in none of the U–U pairs at 3.19 Å, none at 3.61 Å and all at 3.69 Å", "energy_meV_per_magnetic_atom": 9.8}, {"order": "spins opposed in none of the U–U pairs at 3.19 Å, all at 3.61 Å and none at 3.69 Å", "energy_meV_per_magnetic_atom": 15.5}, {"order": "spins opposed in none of the U–U pairs at 3.19 Å, none at 3.61 Å and half at 3.69 Å", "energy_meV_per_magnetic_atom": 16.5}, {"order": "spins opposed in all of the U–U pairs at 3.19 Å, half at 3.61 Å and none at 3.69 Å", "energy_meV_per_magnetic_atom": 97}]}, "ground_state": {"method": "r²SCAN", "program": "dft", "energy_above_hull_meV_per_atom": 0}, "notes_on_the_results": {"notes": ["By their coarse meshes of k-points, the list's energies can be several meV off.", "This is the lowest state found from ten collinear starts. The list's distances and energies, per U, are from rougher runs with fewer k-points, on the structure relaxed from parallel spins. With the two compared states relaxed and with the full k-points, the best other state lies 8.9 meV per U higher. The list leaves out further states, from +17.9 up."]}}